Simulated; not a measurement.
{"formula": "CoPd5P", "space_group": "P4/mmm", "property": "Bader charges", "method": {"name": "r²SCAN, with Bader's analysis of the density", "program": "our DFT code", "known_error": "In our tests on over 100 crystals, our DFT code's and VASP's mean charges of an element differed by 0.01 e in the median, and by about 0.3 e at most, in perchlorates, where our DFT code's match a calculation with all the electrons."}, "notes": ["Sites are numbered by element in the order of the structure's list, and are given only where an element's atoms differ by 0.05 e or more.", "A Bader charge is not an oxidation state: in a salt it's usually smaller, and in an alloy it also counts how the atoms share the space.", "Our own script averages the atoms' charges, and gives any maximum of the density on a bond between two like atoms of a non-metal or metalloid to those atoms.", "Electrons between the atoms, as in an electride, count as an atom's unless the density has a maximum there.", "The remaining notes are on the crystal's structure and ground state.", "r²SCAN puts the magnetic metals Cr, Fe and Co too low in energy beside many of their compounds, so one that has been made can seem unstable, most of all where that element is among its competing phases.", "r²SCAN can give a metal moments that are too large, or that the real one lacks, and can choose the wrong order."], "caution": "The crystal's structure or ground state is in some doubt; see the notes after the results.", "structure": {"cell": {"a": 3.883, "c": 6.789}, "sites": [["Co", "1a", 0, 0, 0], ["Pd", "1c", 0.5, 0.5, 0], ["Pd", "4i", 0, 0.5, 0.2905], ["P", "1d", 0.5, 0.5, 0.5]], "relaxed_in": "r²SCAN", "starting_structure": "a calculated one from the Alexandria database"}, "values": {"mean_charges_e": {"Co": 0.64, "Pd": -0.14, "P": 0.09}, "charges_of_unlike_sites_e": {"Pd1": -0.25, "Pd2": -0.12}, "mean_basin_volumes_Å3": {"Co": 11.4, "Pd": 15.8, "P": 12.2}}, "ground_state": {"method": "r²SCAN", "program": "our DFT code", "energy_above_hull_meV_per_atom": 16, "magnetic_order": "ferromagnetic", "kind_of_order_is_decided_in_this_method": false}, "notes_on_the_results": {"notes": ["The remaining notes are on the crystal's structure and ground state.", "The magnetic order is undecided, since the lowest states are too close to rank with confidence."]}, "run_times": {"this_property": ["Our DFT code, r²SCAN single point with Bader charges (7 atoms, 1,024 k-points, spin-polarised): 82 s on 4 vCPUs (AMD EPYC)."]}}